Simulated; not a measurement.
{"property": "capture of carriers at a defect's level", "host": "α-quartz SiO₂", "formula": "SiO2", "space_group": "P3_221", "defect": "As on a site of Si next to a vacancy of O", "symbol": "As_Si–v_O", "level": "(0/-1)", "series": ["Capture at the levels of As_Si–v_O in α-quartz SiO₂", "Capture at the (0/-1) level of As_Si in α-quartz SiO₂, alone and with a neighbouring defect", "Capture at the (0/-1) level of v_O in α-quartz SiO₂, alone and with a neighbouring defect"], "method": "Every value is calculated by DFT, and not measured, in our plane-wave PAW DFT code. Each is under its method's name: the screened hybrid HSE06; DD-r²SCAN, which is r²SCAN with a share of 1/ε∞ = 0.417 of unscreened exact exchange; the middle-range hybrid HISS; or plain r²SCAN, whose gap is too narrow. The cell has 144 sites, on r²SCAN's lattice, with one mean-value k-point and smooth cutoffs centred on 510 eV (HSE06 and HISS) and 540 eV (DD-r²SCAN and r²SCAN). Each charge's start came from a search of many sites, shapes and spins in r²SCAN and HSE06, on an earlier build. HSE06 relaxed those starts. To find two states that a downhill path joins, one charge's structure is then given the other charge and relaxed. Each method relaxed both states at those spins, and followed each along the line through the minima, with closed shells kept unpolarised. Lower electronic states were searched for at both minima's structures, and not at the other points. The points take a looser SCF tolerance than the default, which moved a test's energy by under 0.2 meV. Where the carrier leaves its orbital on the defect, the difference of the two curves is extended as a straight line. Levels have Kumagai and Oba's correction (Phys. Rev. B 89, 195205), and count from that method's own band edges. The ions beyond the cell are added, as a second vibration that a point charge displaces, to the relaxation energies, Huang–Rhys factors, light, barriers and cross-sections. Cross-sections follow Alkauskas, Yan and Van de Walle (Phys. Rev. B 90, 075202), on each method's anharmonic curves. All take HSE06's electron–phonon coupling with the bands within 26 meV of the edge, uncorrected for the cell's charge, and a point charge's Sommerfeld factor at HSE06's harmonic mean mass. That analysis is by our own code. There is no spin–orbit coupling, dispersion term, vibrational entropy or narrowing of the gap by vibrations.", "lab_check": {"result": "This kind missed most of the marks that were set before it was compared with measurements. Only its levels passed. The figures are HSE06's, mostly for Si, Ge and GaN, and no gate oxide or silicon nitride was checked.", "levels": "Passed in HSE06 and DD-r²SCAN, and missed in the other two. 55 of 57 were found, and missed by 0.13 eV on average (10% of the gap), and by up to 0.67. DD-r²SCAN's missed by 0.13, HISS's by 0.18 and r²SCAN's by 0.28. Differences within a host missed by 0.14 eV, which is 90% of their mean size, though those over 0.2 eV had the right sign in 93% of pairs. The only three in oxides (Ga₂O₃ and ZnO) were all about 0.4 eV too shallow (34 to 71% of their depth). HSE06's gaps of GaN and AlN are 8% too narrow, and the other hybrids' 5 to 16% too wide. Oxides' gaps may be further off.", "relaxation_energies": "Missed. 20 were too large by 0.17 eV on average (53% of the measured mean), as an offset and not a factor, and the other hybrids' were larger still. In GaN about 0.07 eV of that comes from how the measured ones are defined. Changes within a host were good to 28%, and those over 0.1 eV had the right sign in 96% of pairs. Ten phonon energies were 37% too low, largely as they leave out the ions beyond the cell.", "light": "Missed. All 16 energies were too low, by 0.45 eV on average (17%; DD-r²SCAN's missed by 12% and HISS's by 11%) and by up to 1.3 in ZnO, though changes over 0.2 eV within a host all had the right sign. Ten widths in GaN were within 11% on average, but their order was unreliable.", "cross_sections": "Missed badly. 30 of 44 got a value. The 16 that release under three times their relaxation energy were off by a median factor of 10, and by up to 10⁵. The other 14 were off by a median factor of about 6,000, and by up to 10¹⁰ or more, nearly all too low, as were all 7 at attractive centres.", "barriers": "Missed. The cross-sections' own had a value for only 11, which missed by 0.02 eV on average, or as much as their size. Of the 16 classical barriers on the curves, 8 were under 0.1 eV, and the rest were 0.12 to 2.3 eV. So a high barrier or a small cross-section here doesn't show that the real capture is slow."}, "known_error": "A random sample, of 69 levels of 25 defects, was repeated in HSE06 in a cell about twice as large, at one k-point. In gaps over 2 eV the levels moved by 0.3% of the gap on average, the relaxation energies by 1.5% of their mean and the barriers by 5% of theirs. In narrower gaps those were 1.3%, 7% and 27%, the last mostly in a few cases. Cross-sections typically moved under twofold, but at worst by over 10⁵ (in Ge). By the later, fuller set of those repeats, about one in nine distances between the minima, and one in seven Huang–Rhys factors, moved by 10% or more. Searching 26 crossings in all coordinates changed their barriers by about 20% of their mean, and lowered 5 by over 0.1 eV. In a small cell, VASP's HSE06 repeated 172 sums of the two relaxation energies to 0.3% of their mean in the wider gaps, and to 0.5% in the narrower. In one more it ended in another electronic state, and was 55% higher. A barrier that rests on an extended curve is rough. Searching 61 defects again, with three times the random moves, found a lower state at 7 of their 183 stable charges (4%).", "definitions": "Q is the mass-weighted distance along the straight line from the higher charge's minimum (x = 0) to the lower's (x = 1). A charge's relaxation energy is its energy at the other's structure above its own minimum. Its phonon energy is from the cell's curvature along Q about that minimum, and its Huang–Rhys factor counts the phonons in its relaxation. A barrier on the curves is the least classical energy at which the two states meet, with the carrier at its band's edge. Tunnelling or a crossing off the line can make a real activation energy far lower, and a repulsive centre's field adds to it. Marcus's is (released − λ)²/4λ, for the mean relaxation energy λ, where the two are within twofold. A capture is inverted if it releases more than the final charge's relaxation energy. Light's energies are vertical ones, between the level and that band's edge. They're given where they lie in the gap and both charges keep the carrier on the defect, and don't show that it glows. A width is at half height, for a Gaussian. It takes one vibration along the line for all those in the cell, and so is narrower than they would give wherever soft and stiff ones both take part. A cross-section is for direct capture by many phonons alone, into one final structure, and is the coefficient over √(3kT/m), with the density-of-states mass. It leaves out capture through excited or hydrogen-like states, other vibrations, Auger capture and light, so a real one can be far larger. The carrier is taken to be in its band, though many oxides trap holes by themselves. A host's atom between the sites, with an empty site beside it, has sometimes just swung aside by about 1 Å, with its bonds whole. A small v is a vacancy.", "notes_with_values_in_HSE06_unless_they_name_another_method": ["Some of these results are doubtful; see the notes after them."], "band_gap_eV": {"HSE06": 7.82, "DD-r²SCAN": 10.58, "HISS": 8.97, "r²SCAN": 6.61}, "level_above_valence_band_eV": {"HSE06": 5.38, "DD-r²SCAN": 7.35, "HISS": 6.2, "r²SCAN": 4.56}, "distance_between_the_minima_u½Å": {"HSE06": 4.39, "DD-r²SCAN": 5.53, "HISS": 4.96, "r²SCAN": 4.37}, "longest_move_of_an_atom_Å": {"HSE06": 0.41, "DD-r²SCAN": 0.53, "HISS": 0.45, "r²SCAN": 0.37}, "part_of_each_relaxation_energy_from_ions_beyond_the_cell_eV": 0.33, "states": [{"charge": 0, "net_spin_μB": 1, "structure_in_HSE06": "One As lies 0.35 Å from a 4-fold site of Si, with 3 O at 1.77 to 1.78 Å. A 2-fold site of O is empty, 1.34 Å from the As.", "relaxation_energy_eV": {"HSE06": 1.53, "DD-r²SCAN": 1.72, "HISS": 1.71, "r²SCAN": 1.51}, "phonon_energy_meV": {"HSE06": 22, "DD-r²SCAN": 19, "HISS": 22, "r²SCAN": 23}, "Huang_Rhys_factor": {"HSE06": 56.0, "DD-r²SCAN": 74.0, "HISS": 65.0, "r²SCAN": 53.0}}, {"charge": -1, "net_spin_μB": 0, "structure_in_HSE06": "One As lies 0.56 Å from a 4-fold site of Si, with 3 O at 1.81 to 2.05 Å and 1 Si at 2.59 Å. A 2-fold site of O is empty, 1.17 Å from the As.", "relaxation_energy_eV": {"HSE06": 1.6, "DD-r²SCAN": 1.77, "HISS": 1.75, "r²SCAN": 1.57}, "phonon_energy_meV": {"HSE06": 25, "DD-r²SCAN": 23, "HISS": 24, "r²SCAN": 25}, "Huang_Rhys_factor": {"HSE06": 53.0, "DD-r²SCAN": 66.0, "HISS": 62.0, "r²SCAN": 52.0}}], "electron_capture": {"reaction": "As_Si–v_O(0) + e⁻ → As_Si–v_O(-1)", "centre": "neutral", "energy_released_eV": {"HSE06": 2.45, "DD-r²SCAN": 3.23, "HISS": 2.78, "r²SCAN": 2.05}, "barrier_on_the_curves_eV": {"r²SCAN": 0.05}, "Marcus's_barrier_eV": {"HSE06": 0.12, "DD-r²SCAN": 0.31, "HISS": 0.16, "r²SCAN": 0.04}, "emitted_light_eV": {"HSE06": 0.84, "DD-r²SCAN": 1.46, "HISS": 1.03, "r²SCAN": 0.48}, "its_width_at_0_K_eV": {"HSE06": 0.61, "DD-r²SCAN": 0.59, "HISS": 0.61}, "absorbed_light_that_frees_the_carrier_eV": {"HSE06": 3.97, "DD-r²SCAN": 4.95, "HISS": 4.49, "r²SCAN": 3.56}, "doubts_on_the_cross_section": "With the coupling at As_Si–v_O(0) instead, HSE06 gives 1.4e-16 cm².", "direct_multiphonon_cross_section_at_300_K_cm²": {"HSE06": 2.1e-15, "HISS": 6.3e-16, "r²SCAN": 1.5e-14}, "its_range_among_the_hybrids_in_decades": 0.5, "in_HSE06": {"coupling_eV_per_u½Å": 0.04, "coupling_taken_at": "As_Si–v_O(-1)", "Sommerfeld_factor_at_300_K": 1.0, "coefficient_at_300_K_cm³_per_s": 3.5e-08, "cross_section_cm²": {"150 K": 1.5e-15, "450 K": 3e-15}, "its_activation_energy_near_300_K_eV": 0.02}}, "hole_capture": {"reaction": "As_Si–v_O(-1) + h⁺ → As_Si–v_O(0)", "centre": "attractive", "energy_released_eV": {"HSE06": 5.38, "DD-r²SCAN": 7.35, "HISS": 6.2, "r²SCAN": 4.56}, "barrier_rests_on_an_extended_curve_in": "HSE06, DD-r²SCAN and HISS", "barrier_on_the_curves_eV": {"HSE06": "over 2.5", "DD-r²SCAN": "over 2.5", "HISS": "over 2.5", "r²SCAN": "not found, as too few points count"}, "Marcus's_barrier_eV": {"HSE06": 2.32, "DD-r²SCAN": "over 2.5", "HISS": "over 2.5", "r²SCAN": 1.48}, "emitted_light_eV": {"HSE06": 3.85, "DD-r²SCAN": 5.63, "HISS": 4.49, "r²SCAN": 3.05}, "its_width_at_0_K_eV": {"HSE06": 0.6, "DD-r²SCAN": 0.6, "HISS": 0.61, "r²SCAN": 0.6}, "absorbed_light_that_frees_the_carrier_eV": {"HSE06": 6.98, "DD-r²SCAN": 9.12, "HISS": 7.95, "r²SCAN": 6.13}, "doubts_on_the_cross_section": "In HSE06 the capture releases over three times its relaxation energy, where one vibration gives far too little, and other routes usually take over. An attractive centre often captures much faster through its hydrogen-like states.", "direct_multiphonon_cross_section_at_300_K_cm²": {"HSE06": "under 1e-24", "HISS": "under 1e-24"}, "in_HSE06": {"coupling_eV_per_u½Å": 0.032, "coupling_taken_at": "As_Si–v_O(0)", "Sommerfeld_factor_at_300_K": 63.0}}, "agreement_between_methods": {"the_level_lies": {"in the gap's upper half": "HSE06, DD-r²SCAN, HISS and r²SCAN"}, "the_lower_barrier_on_the_curves_is": {"the electron's": "HSE06, DD-r²SCAN and HISS"}, "the_electron's_capture_is": {"inverted": "HSE06, DD-r²SCAN, HISS and r²SCAN"}, "the_hole's_capture_is": {"inverted": "HSE06, DD-r²SCAN, HISS and r²SCAN"}, "range_of_λ_among_the_hybrids_as_percent_of_its_mean": 11}, "atoms_in_HSE06": {"orbital_that_takes_the_carrier": "By Löwdin's projections at x = 0.5 and one k-point, which can make like atoms differ, it has 39% on Si1 (mostly s), 29% on As1 (mostly p), 11% on O2 (mostly p) and 5% on O6 (mostly p), and 0% on the half of the atoms that is furthest from the defect.", "bonds_and_near_distances_that_change_most_Å_from_0_to_-1": ["Si1–As1 2.944 → 2.595", "O2–As1 1.774 → 2.046", "Si1–O4 1.626 → 1.678", "Si2–O2 1.602 → 1.554", "O1–As1 1.769 → 1.813", "Si1–O5 1.620 → 1.660"], "shortest_distances_between_a_vacancy's_neighbours_Å": ["Si–As 2.94 → 2.59 (3.06 in the perfect crystal)"], "columns": "atom | place at x = 0, in Å from the defect's middle | move to x = 1, in Å | moments at x = 0 and 1, in μB | Bader charges likewise", "nearest_atoms": ["As1 | 0.30 -0.53 0.28 | 0.04 0.18 -0.11 | 0.20 0.00 | 1.91 1.59", "Si1 | -1.38 1.09 -1.52 | 0.06 -0.17 0.14 | 0.46 0.00 | 2.58 2.24", "O1 | 0.25 -1.87 -0.88 | 0.02 0.12 -0.10 | 0.00 0.00 | -1.48 -1.49", "O2 | 1.91 -0.94 0.90 | 0.05 -0.40 0.02 | 0.07 0.00 | -1.49 -1.55", "O3 | -0.72 -1.30 1.51 | -0.04 0.19 -0.12 | 0.01 0.00 | -1.47 -1.50", "O4 | -0.32 1.75 -2.55 | 0.04 -0.06 0.12 | 0.04 0.00 | -1.68 -1.68", "O5 | -2.25 2.25 -0.80 | 0.02 -0.10 0.04 | 0.06 0.00 | -1.68 -1.68", "O6 | -2.39 0.09 -2.30 | 0.00 0.00 -0.03 | 0.07 0.00 | -1.67 -1.68", "Si2 | 2.81 -1.25 2.20 | 0.03 -0.08 0.01 | 0.01 0.00 | 3.34 3.32", "O7 | 2.30 -2.59 2.92 | 0.21 -0.01 0.24 | 0.00 0.00 | -1.67 -1.68"]}, "curves_in_HSE06": {"columns": "x | Q in u½Å | the cell's energy in eV above its own minimum, of As_Si–v_O(0) | of As_Si–v_O(-1). Brackets mark a point that the curve leaves out, as one charge's electrons are changing their state there or before it, and a dash one that wasn't obtained.", "points": ["-1.56 | -6.84 | 2.632 | (5.651)", "-1.14 | -5.01 | 1.402 | (4.271)", "-0.73 | -3.21 | 0.588 | 3.131", "-0.34 | -1.51 | 0.134 | 2.112", "0.00 | 0.00 | 0.000 | 1.270", "0.25 | 1.10 | 0.074 | 0.748", "0.50 | 2.19 | 0.298 | 0.345", "0.75 | 3.29 | 0.672 | 0.089", "1.00 | 4.39 | 1.193 | 0.000", "1.31 | 5.76 | 2.049 | 0.151", "1.62 | 7.12 | 3.105 | 0.612", "1.93 | 8.48 | 4.379 | 1.413", "2.25 | 9.86 | (5.928) | 2.615"]}, "host_crystal": {"primitive_cell_Å": ["4.9192 0.0000 0.0000", "-2.4596 4.2602 0.0000", "0.0000 0.0000 5.4160"], "supercell_matrix": [[-2, 1, 0], [-2, -3, 0], [2, 1, 2]], "nearest_image_Å": 13, "means_over_directions_in_r²SCAN": {"optical_permittivity": 2.4, "static_permittivity": 4.5, "mean_longitudinal_optical_phonon_meV": 124}, "masses_of_one_band_and_valley_in_HSE06": {"electron": {"density_of_states": 0.49, "harmonic_mean": 0.49}, "hole": {"density_of_states": 4.2, "harmonic_mean": 3.0}}}, "notes_on_the_results": {"notes_with_values_in_HSE06_unless_they_name_another_method": ["In DD-r²SCAN an atom ended over 0.25 Å from its start, so the values are for another structure than HSE06's.", "A level that involves a strongly relaxed state can depend on the cell. "]}, "run_times": ["HSE06 relaxation and search for lower electronic states in our DFT code, 3 runs (143 atoms): 18 to 25 s each on one H100.", "HSE06 in our DFT code: both charges' relaxations, the points of both curves, and the searches for lower electronic states (143 atoms): 123 s on one H100.", "HSE06 relaxation of the perfect supercell, and band edges in the primitive cell, in our DFT code (144 atoms): 15 s on one H200.", "HSE06 electron–phonon couplings with the band edges in our DFT code (143 atoms): 111 s on one H100.", "DD-r²SCAN in our DFT code: both charges' relaxations, the points of both curves, and the searches for lower electronic states (143 atoms): 189 s on one H100.", "DD-r²SCAN relaxation of the perfect supercell, and band edges in the primitive cell, in our DFT code (144 atoms): 14 s on one H200.", "HISS in our DFT code: both charges' relaxations, the points of both curves, and the searches for lower electronic states (143 atoms): 172 s on one H100.", "HISS relaxation of the perfect supercell, and band edges in the primitive cell, in our DFT code (144 atoms): 24 s on one H200.", "r²SCAN in our DFT code: both charges' relaxations, the points of both curves, and the searches for lower electronic states (143 atoms): 557 s on 32 vCPUs (AMD EPYC).", "r²SCAN relaxation of the perfect supercell, and band edges in the primitive cell, in our DFT code (144 atoms): 10 s on 32 vCPUs (AMD EPYC)."]}